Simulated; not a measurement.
{"material": "amorphous SiO₂/largely crystalline HfO₂ with an oxide layer of 50% Al and 50% La", "family": "dipole layers between amorphous silica and largely crystalline hafnia", "design": {"dopant": "Al", "codopant": "La", "share": 50}, "added_cations_1e14_per_cm2": {"Al": 3.63, "La": 3.63}, "method": "Learned potentials made this structure. NEP89 quenched the two films, and PET-MAD relaxed them, and then, with every mass set to 25 u, melted the middle of the stack at 5000 K, held it at 3200 K for 4.5 ps, cooled it to 1400 K in 9 ps and then to 100 K, and relaxed it. r²SCAN at 500 eV (PAW, Γ point, dipole correction) then relaxed it for up to 12 steps, towards 0.12 eV/Å. Atoms tagged 0 stayed where the potentials put them, and those tagged 2 moved as one body. The undoped stacks' and crystalline oxides' values were calculated beforehand in the DFT code, with the same PAW files. A threshold shift is the vacuum step of a blank, which is the same stack with a layer of HfO₂, less this stack's.", "check_against_measurements": "This method missed its check: for six elements, differences between mean shifts were 0.32 V off, where 0.25 was allowed and predicting no change gives 0.44. That supports a large change's direction, and not its size. The other quantities are unchecked. Measured with Al alone, in other stacks: +40 mV for each 10¹⁴/cm² (Suarez-Segovia et al., IEEE Electron Device Letters), and +0.12 V for 0.56 nm of its oxide (Zheng et al., IEEE Transactions on Electron Devices, 2022).", "limits": "There is no silicon channel, gate metal or fixed charge, and the layer was put at the interface by hand. The potentials have no explicit long-range electrostatics. PET-MAD's energies favour large dipoles more than r²SCAN's do, so it probably exaggerates differences between layers. The slab's free faces can set its gap. The melt's height is fixed by an assumed volume for each oxide, which the added thickness mostly repeats.", "note": "This is one small glass. Its step scatters from glass to glass by 0.6 to 1.2 V, depending on the layer, so only the mean of many is a prediction. A state's shares are as the DFT code divides it among the atoms, and another division would give other shares.", "zero_of_the_shifts": "The blank only adds HfO₂ to HfO₂, which should shift nothing, yet its vacuum step lies 0.26 ± 0.05 V from that of the stack with no layer, for an unknown cause. So the zero of these shifts is unsure by about that much, and those from the blank were mostly more negative than the measured ones.", "threshold_shift_of_all_cells_V": {"mean": -0.405, "standard_error": 0.08, "cells": 128, "mean_from_the_stack_with_no_layer": -0.14}, "r2SCAN": {"vacuum_step_hafnia_less_silica_eV": -0.187, "slab_gap_eV": 4.237, "highest_filled_state_shares": {"Si": 0.0, "O": 0.95, "Hf": 0.05, "Al": 0.0, "La": 0.0}, "lowest_empty_state_shares": {"Si": 0.05, "O": 0.49, "Hf": 0.04, "Al": 0.03, "La": 0.39}, "threshold_shift_V": -1.341, "largest_force_left_eV_per_angstrom": 0.089, "dopants": {"Al": {"effective_coordination_number": 4.13, "oxygen_bond_angstrom": 1.779, "share_of_its_oxygens_on_Si": 0.19, "share_of_its_oxygens_on_Hf": 0.62}, "La": {"effective_coordination_number": 4.66, "oxygen_bond_angstrom": 2.368, "share_of_its_oxygens_on_Si": 0.27, "share_of_its_oxygens_on_Hf": 0.67}}, "Si_O_Si_bridges": 45, "oxygens_on_one_Si": 6, "O_O_bonds": 0}, "structure_from_the_learned_potentials": {"cell_angstrom": [10.5, 10.5, 29.0], "elements": "Si O O O O O O O O O Si O Si O O Si Si Si O O O O Si O O O O O Si O O Si O O O Si Si O O O O O O O O Si O Si O O Si Si Si O Si Si Si Si O O Si O O Si O O O Si O O Si O O O Hf Hf Hf O O Hf Hf O O O O Hf O O O Hf O O Hf O O O Hf O O Hf Hf Hf O Hf O O O O Hf O Hf O O O Hf Hf O O O O Hf O Hf O Hf O O O O Hf O O O O O O O Hf O O O O Hf Hf O Al O O La O O La La La O Al O Al O O Al O O O", "tags": "10111111100010110000100100100100111111000100100010111111100011001100011121121111111122221112121212122121122122222111212221212212122211211121122211111111111111111111", "positions_angstrom": [[6.226, 4.672, 12.164], [1.604, 3.578, 8.595], [8.986, 1.621, 9.593], [0.253, 3.012, 10.781], [7.505, 5.724, 12.288], [8.061, 9.687, 9.793], [6.816, 0.507, 11.743], [5.586, 4.937, 10.679], [5.466, 9.218, 10.438], [5.848, 6.997, 8.958], [1.526, 3.075, 7.062], [8.261, 9.441, 5.331], [6.3, 1.7, 12.704], [1.726, 1.472, 6.997], [9.68, 7.046, 12.1], [0.454, 8.098, 11.866], [8.939, 3.014, 5.977], [4.393, 4.19, 7.004], [9.164, 0.213, 7.454], [5.529, 4.785, 5.946], [4.07, 0.908, 10.418], [5.599, 0.946, 6.16], [9.341, 0.075, 5.836], [0.389, 8.586, 10.304], [7.541, 5.536, 7.515], [2.897, 3.779, 6.398], [3.188, 3.477, 14.764], [0.413, 10.182, 5.574], [8.28, 0.438, 8.774], [5.708, 5.91, 16.376], [4.138, 5.215, 8.237], [7.196, 8.347, 5.963], [1.474, 5.262, 10.508], [7.412, 8.319, 11.848], [0.889, 0.594, 9.823], [10.235, 1.5, 10.596], [1.358, 9.584, 9.443], [6.828, 3.165, 12.2], [1.435, 9.415, 7.814], [3.192, 10.084, 5.926], [8.231, 4.339, 5.274], [9.862, 0.924, 12.021], [5.116, 2.912, 7.7], [6.744, 0.899, 8.489], [8.261, 6.715, 9.828], [7.1, 5.345, 5.956], [7.702, 2.66, 7.001], [7.386, 6.855, 8.459], [2.838, 9.223, 9.985], [7.171, 6.848, 5.275], [1.569, 3.688, 10.186], [4.826, 5.888, 9.56], [3.353, 1.666, 11.65], [4.636, 1.847, 12.708], [4.24, 9.975, 9.728], [8.191, 6.956, 11.428], [6.936, 9.604, 10.968], [1.708, 10.411, 6.558], [7.702, 8.119, 7.492], [9.097, 1.572, 5.185], [3.693, 4.859, 14.013], [3.01, 5.066, 12.57], [4.488, 10.1, 8.155], [6.295, 1.896, 7.298], [1.813, 7.279, 12.155], [2.214, 0.965, 12.525], [5.653, 8.899, 5.981], [4.717, 10.113, 6.546], [10.487, 3.394, 6.488], [2.864, 3.027, 10.91], [2.527, 6.06, 11.419], [3.7, 6.606, 10.455], [4.796, 6.041, 23.814], [1.259, 6.008, 20.121], [5.198, 6.189, 18.289], [6.235, 9.544, 22.288], [1.5, 4.314, 15.898], [6.56, 9.565, 20.275], [1.254, 7.766, 18.265], [10.497, 2.582, 18.462], [2.71, 7.805, 19.678], [1.097, 0.675, 18.176], [9.396, 4.303, 18.112], [6.707, 4.291, 18.164], [2.354, 6.043, 23.763], [0.985, 2.543, 22.283], [10.047, 9.543, 23.814], [5.12, 0.794, 21.997], [3.79, 2.544, 20.026], [5.191, 2.587, 18.47], [0.799, 2.451, 16.48], [10.369, 7.793, 22.0], [7.833, 0.887, 19.612], [5.121, 7.792, 22.001], [5.285, 4.863, 13.514], [10.37, 4.294, 21.998], [10.487, 9.369, 18.442], [2.354, 2.543, 23.756], [3.702, 7.504, 17.807], [8.901, 4.291, 23.392], [6.238, 2.543, 22.293], [7.961, 4.309, 19.724], [10.047, 6.042, 23.814], [7.827, 7.777, 19.682], [6.518, 2.559, 20.111], [5.12, 4.292, 22.0], [2.396, 0.79, 21.801], [0.044, 4.22, 14.564], [0.986, 6.044, 22.288], [2.355, 9.546, 23.761], [3.648, 4.29, 23.389], [7.606, 2.546, 23.77], [7.648, 4.288, 21.807], [6.706, 1.38, 14.217], [2.746, 4.352, 19.706], [10.475, 6.038, 18.49], [7.648, 0.798, 21.808], [1.278, 2.555, 20.058], [7.647, 7.792, 21.806], [4.796, 9.542, 23.812], [3.648, 0.791, 23.386], [5.706, 2.79, 16.414], [6.235, 6.042, 22.29], [3.803, 6.122, 19.979], [3.65, 7.791, 23.39], [7.605, 9.546, 23.761], [6.272, 8.052, 18.332], [2.398, 4.294, 21.802], [3.853, 9.606, 19.487], [8.9, 7.792, 23.39], [10.049, 2.541, 23.812], [10.369, 0.792, 21.996], [6.213, 0.623, 18.31], [1.44, 4.388, 18.065], [4.796, 2.54, 23.815], [2.61, 10.375, 15.627], [8.947, 9.664, 19.701], [2.652, 0.859, 19.558], [7.606, 6.044, 23.763], [7.911, 4.28, 15.393], [6.521, 6.075, 20.06], [2.398, 7.792, 21.806], [0.985, 9.543, 22.286], [8.901, 0.792, 23.391], [8.974, 1.286, 17.752], [0.626, 0.397, 13.104], [4.128, 4.349, 18.199], [0.468, 9.158, 13.042], [9.236, 5.922, 14.751], [0.464, 6.108, 16.318], [9.201, 7.667, 18.116], [8.755, 2.077, 15.396], [2.224, 8.001, 16.056], [4.282, 1.411, 15.333], [0.101, 0.914, 14.665], [5.514, 9.576, 18.872], [0.277, 9.457, 16.468], [6.472, 4.376, 16.38], [1.319, 9.518, 20.124], [9.055, 2.537, 19.973], [1.057, 0.572, 16.175], [2.942, 5.872, 15.049], [9.044, 6.031, 19.984], [3.688, 1.373, 17.792]]}, "structure_after_r2SCAN": {"cell_angstrom": [10.5, 10.5, 29.0], "elements": "Si O O O O O O O O O Si O Si O O Si Si Si O O O O Si O O O O O Si O O Si O O O Si Si O O O O O O O O Si O Si O O Si Si Si O Si Si Si Si O O Si O O Si O O O Si O O Si O O O Hf Hf Hf O O Hf Hf O O O O Hf O O O Hf O O Hf O O O Hf O O Hf Hf Hf O Hf O O O O Hf O Hf O O O Hf Hf O O O O Hf O Hf O Hf O O O O Hf O O O O O O O Hf O O O O Hf Hf O Al O O La O O La La La O Al O Al O O Al O O O", "tags": "10111111100010110000100100100100111111000100100010111111100011001100011121121111111122221112121212122121122122222111212221212212122211211121122211111111111111111111", "positions_angstrom": [[6.413, 4.704, 12.021], [1.604, 3.578, 8.595], [8.973, 1.637, 9.583], [0.262, 3.056, 10.774], [7.708, 5.697, 12.099], [8.065, 9.676, 9.766], [6.868, 0.507, 11.712], [5.632, 4.948, 10.61], [5.458, 9.244, 10.454], [5.848, 6.997, 8.958], [1.526, 3.075, 7.062], [8.261, 9.441, 5.331], [6.388, 1.753, 12.611], [1.726, 1.472, 6.997], [9.751, 7.203, 12.082], [0.528, 8.244, 11.877], [8.939, 3.014, 5.977], [4.393, 4.19, 7.004], [9.164, 0.213, 7.454], [5.529, 4.785, 5.946], [4.142, 1.006, 10.348], [5.599, 0.946, 6.16], [9.341, 0.075, 5.836], [0.397, 8.727, 10.324], [7.541, 5.536, 7.515], [2.897, 3.779, 6.398], [3.543, 3.855, 14.725], [0.413, 10.182, 5.574], [8.28, 0.438, 8.774], [6.501, 6.416, 16.211], [4.138, 5.215, 8.237], [7.196, 8.347, 5.963], [1.502, 5.307, 10.537], [7.422, 8.305, 11.809], [0.908, 0.702, 9.718], [10.254, 1.544, 10.553], [1.375, 9.678, 9.431], [6.948, 3.176, 12.05], [1.435, 9.415, 7.814], [3.192, 10.084, 5.926], [8.231, 4.339, 5.274], [9.924, 0.894, 11.955], [5.116, 2.912, 7.7], [6.744, 0.899, 8.489], [8.352, 6.786, 9.759], [7.1, 5.345, 5.956], [7.702, 2.66, 7.001], [7.386, 6.855, 8.459], [2.839, 9.331, 10.013], [7.171, 6.848, 5.275], [1.586, 3.736, 10.191], [4.827, 5.898, 9.541], [3.431, 1.748, 11.6], [4.729, 1.94, 12.634], [4.259, 10.033, 9.734], [8.296, 7.01, 11.362], [6.947, 9.6, 10.948], [1.708, 10.411, 6.558], [7.702, 8.119, 7.492], [9.097, 1.572, 5.185], [4.032, 5.177, 13.896], [3.251, 5.25, 12.496], [4.488, 10.1, 8.155], [6.295, 1.896, 7.298], [1.868, 7.386, 12.102], [2.271, 1.006, 12.396], [5.653, 8.899, 5.981], [4.717, 10.113, 6.546], [10.487, 3.394, 6.488], [2.907, 3.118, 10.899], [2.576, 6.153, 11.38], [3.7, 6.686, 10.357], [5.49, 6.596, 23.672], [1.932, 6.548, 19.975], [5.834, 6.743, 18.093], [6.929, 10.1, 22.146], [1.938, 4.81, 15.757], [7.195, 10.119, 20.12], [1.87, 8.311, 18.143], [11.115, 3.116, 18.327], [3.368, 8.339, 19.516], [1.686, 1.222, 18.041], [10.002, 4.847, 17.994], [7.328, 4.718, 18.019], [3.049, 6.598, 23.621], [1.679, 3.099, 22.14], [10.741, 10.098, 23.672], [5.814, 1.349, 21.854], [4.434, 3.087, 19.883], [5.828, 3.113, 18.37], [1.246, 2.941, 16.279], [11.063, 8.349, 21.858], [8.474, 1.408, 19.502], [5.816, 8.348, 21.859], [5.585, 5.034, 13.395], [11.065, 4.849, 21.856], [11.097, 9.913, 18.37], [3.049, 3.099, 23.614], [4.312, 8.015, 17.595], [9.595, 4.847, 23.249], [6.932, 3.098, 22.15], [8.596, 4.842, 19.576], [10.741, 6.598, 23.672], [8.45, 8.313, 19.55], [7.166, 3.084, 19.985], [5.815, 4.847, 21.858], [3.09, 1.346, 21.658], [0.67, 4.904, 14.294], [1.68, 6.599, 22.146], [3.049, 10.102, 23.619], [4.342, 4.846, 23.246], [8.3, 3.101, 23.628], [8.343, 4.844, 21.665], [6.822, 1.478, 14.128], [3.389, 4.892, 19.545], [11.089, 6.576, 18.39], [8.342, 1.354, 21.665], [1.926, 3.097, 19.909], [8.342, 8.348, 21.664], [5.49, 10.098, 23.67], [4.343, 1.347, 23.244], [6.315, 3.221, 16.267], [6.929, 6.597, 22.148], [4.47, 6.67, 19.797], [4.344, 8.347, 23.248], [8.299, 10.102, 23.619], [6.89, 8.605, 18.178], [3.092, 4.85, 21.66], [4.497, 10.129, 19.336], [9.594, 8.348, 23.248], [10.743, 3.097, 23.669], [11.063, 1.348, 21.854], [6.862, 1.157, 18.143], [2.031, 4.873, 17.932], [5.49, 3.096, 23.672], [2.952, 10.859, 15.433], [9.593, 10.199, 19.649], [3.257, 1.388, 19.432], [8.3, 6.599, 23.621], [8.49, 4.496, 15.263], [7.169, 6.601, 19.862], [3.092, 8.348, 21.664], [1.68, 10.098, 22.144], [9.595, 1.348, 23.249], [9.568, 1.731, 17.671], [0.709, 0.531, 13.08], [4.767, 4.879, 18.031], [0.563, 9.265, 13.101], [9.658, 6.331, 14.673], [0.948, 6.632, 16.233], [9.821, 8.215, 18.041], [8.79, 2.195, 15.452], [2.671, 8.484, 15.903], [4.654, 1.853, 15.349], [0.27, 1.27, 14.581], [6.146, 10.126, 18.723], [0.738, 9.954, 16.394], [7.077, 4.803, 16.248], [1.991, 10.08, 19.99], [9.701, 3.066, 19.83], [1.406, 1.081, 16.001], [3.44, 6.296, 14.908], [9.682, 6.566, 19.879], [4.305, 1.851, 17.699]]}, "run_times": ["melt and quench of 2 cells with the learned potential PET-MAD, 64 runs (164 atoms): 2,289 to 4,539 s each on 4 vCPUs (AMD EPYC, Intel Xeon).", "r²SCAN relaxation, 128 runs (164 atoms): 127 to 995 s each on 16 vCPUs (AMD EPYC, Intel Xeon).", "HSE06 single point, 4 runs (164 atoms): 463 to 758 s each on 16 vCPUs (AMD EPYC)."]}